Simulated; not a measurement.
{"material": "amorphous SiO₂/largely crystalline HfO₂ with an oxide layer of 75% Be and 25% Ce", "family": "dipole layers between amorphous silica and largely crystalline hafnia", "design": {"dopant": "Be", "codopant": "Ce", "share": 25}, "added_cations_1e14_per_cm2": {"Be": 5.44, "Ce": 1.81}, "method": "Learned potentials made this structure. NEP89 quenched the two films, and PET-MAD relaxed them, and then, with every mass set to 25 u, melted the middle of the stack at 5000 K, held it at 3200 K for 4.5 ps, cooled it to 1400 K in 9 ps and then to 100 K, and relaxed it. r²SCAN at 500 eV (PAW, Γ point, dipole correction) then relaxed it for up to 12 steps, towards 0.12 eV/Å. Atoms tagged 0 stayed where the potentials put them, and those tagged 2 moved as one body. The undoped stacks' and crystalline oxides' values were calculated beforehand in the DFT code, with the same PAW files. A threshold shift is the vacuum step of a blank, which is the same stack with a layer of HfO₂, less this stack's.", "check_against_measurements": "This method missed its check: for six elements, differences between mean shifts were 0.32 V off, where 0.25 was allowed and predicting no change gives 0.44. That supports a large change's direction, and not its size. The other quantities are unchecked. No measured shift was compared for Be. No measured shift was compared for Ce.", "limits": "There is no silicon channel, gate metal or fixed charge, and the layer was put at the interface by hand. The potentials have no explicit long-range electrostatics. PET-MAD's energies favour large dipoles more than r²SCAN's do, so it probably exaggerates differences between layers. The slab's free faces can set its gap. The melt's height is fixed by an assumed volume for each oxide, which the added thickness mostly repeats.", "note": "This is one small glass. Its step scatters from glass to glass by 0.6 to 1.2 V, depending on the layer, so only the mean of many is a prediction. A state's shares are as the DFT code divides it among the atoms, and another division would give other shares.", "zero_of_the_shifts": "The blank only adds HfO₂ to HfO₂, which should shift nothing, yet its vacuum step lies 0.26 ± 0.05 V from that of the stack with no layer, for an unknown cause. So the zero of these shifts is unsure by about that much, and those from the blank were mostly more negative than the measured ones. This layer's mean shift is negative from the blank and positive from the stack with no layer, so the calculation doesn't show which way it moves a threshold.", "threshold_shift_of_all_cells_V": {"mean": -0.1, "standard_error": 0.067, "cells": 124, "mean_from_the_stack_with_no_layer": 0.153}, "r2SCAN": {"vacuum_step_hafnia_less_silica_eV": -1.236, "slab_gap_eV": 1.723, "highest_filled_state_shares": {"O": 0.95, "Si": 0.0, "Hf": 0.05, "Be": 0.0, "Ce": 0.0}, "lowest_empty_state_shares": {"O": 0.05, "Si": 0.0, "Hf": 0.0, "Be": 0.0, "Ce": 0.94}, "threshold_shift_V": 0.209, "largest_force_left_eV_per_angstrom": 0.107, "dopants": {"Be": {"effective_coordination_number": 3.34, "oxygen_bond_angstrom": 1.601, "share_of_its_oxygens_on_Si": 0.29, "share_of_its_oxygens_on_Hf": 0.59}, "Ce": {"effective_coordination_number": 5.11, "oxygen_bond_angstrom": 2.283, "share_of_its_oxygens_on_Si": 0.08, "share_of_its_oxygens_on_Hf": 0.75}}, "Si_O_Si_bridges": 45, "oxygens_on_one_Si": 6, "O_O_bonds": 0}, "structure_from_the_learned_potentials": {"cell_angstrom": [10.5, 10.5, 28.0], "elements": "O Si O Si O O O O O O Si O Si O O O O Si O Si O O O Si O O Si O O O O Si Si Si O O Si O Si O O O O O O O Si Si Si O Si O Si Si O Si O O O O Si O Si Si O O O O O O Si O O Hf O O O O O O O Hf O O Hf O O Hf Hf Hf Hf O O O O O Hf O O O O O Hf O Hf Hf Hf O Hf O Hf Hf O O O Hf O Hf Hf O O O O Hf O O O O O O Hf O O Hf O O Hf O O Hf Hf O O O Be O O O O O O Be O Be O Be Be Ce O Be O Ce", "tags": "100011000101101101011011100110011111000111001110001001111000010000000100112112122211122211122211212112212121122112112112212212222112221121122211111111111111111111", "positions_angstrom": [[1.184, 2.811, 10.406], [8.499, 0.38, 6.451], [6.005, 5.307, 8.043], [9.253, 5.872, 6.986], [6.199, 2.439, 12.004], [6.803, 3.94, 10.09], [2.183, 1.842, 8.231], [8.112, 10.235, 7.894], [0.698, 2.908, 6.311], [6.368, 8.966, 9.308], [9.8, 2.844, 7.158], [9.367, 5.029, 10.311], [0.97, 1.632, 9.335], [5.594, 0.103, 7.424], [2.794, 3.723, 12.131], [7.536, 0.311, 12.358], [1.512, 9.627, 7.9], [6.279, 7.903, 10.499], [10.091, 1.973, 8.495], [8.864, 6.509, 9.85], [4.27, 4.035, 9.708], [7.318, 10.379, 5.439], [6.781, 0.963, 9.831], [3.712, 4.598, 11.133], [6.522, 8.492, 11.961], [7.854, 5.862, 6.153], [1.434, 7.113, 6.136], [8.897, 8.782, 13.094], [2.475, 8.45, 9.99], [1.994, 0.681, 5.871], [9.397, 4.352, 7.524], [9.993, 7.915, 12.288], [7.38, 9.349, 13.025], [1.355, 2.932, 12.014], [7.84, 4.515, 12.368], [4.763, 7.396, 10.477], [5.011, 2.874, 6.236], [5.503, 6.865, 5.935], [4.252, 7.87, 5.943], [7.292, 6.683, 10.212], [4.137, 8.294, 15.695], [0.922, 0.257, 10.136], [9.069, 6.907, 8.249], [4.816, 9.271, 5.227], [9.647, 7.639, 10.718], [2.807, 5.943, 10.948], [6.445, 4.014, 11.711], [2.5, 8.381, 8.292], [2.096, 2.129, 6.627], [8.59, 2.023, 6.428], [3.311, 7.467, 11.151], [5.71, 4.23, 5.655], [5.738, 3.947, 8.919], [9.158, 3.939, 11.533], [8.698, 2.396, 11.13], [7.334, 1.488, 11.291], [9.564, 2.53, 17.095], [1.685, 7.072, 7.756], [0.053, 6.23, 6.018], [9.991, 10.393, 6.145], [1.025, 9.971, 6.37], [5.104, 4.883, 12.006], [6.66, 10.376, 8.606], [6.28, 5.552, 6.442], [3.852, 8.416, 7.41], [5.303, 1.534, 5.354], [3.381, 3.003, 6.202], [5.571, 2.79, 7.78], [1.128, 8.597, 5.542], [8.63, 0.563, 15.388], [5.718, 0.02, 5.801], [2.946, 6.941, 5.451], [1.633, 9.971, 14.477], [10.331, 6.113, 15.071], [6.52, 9.262, 20.953], [8.317, 5.307, 18.961], [10.315, 5.139, 17.16], [6.518, 4.016, 20.954], [10.022, 7.733, 16.356], [8.27, 3.689, 22.765], [8.27, 8.941, 22.766], [4.768, 5.13, 21.248], [4.698, 7.841, 18.692], [1.311, 0.1, 19.215], [10.204, 1.155, 18.658], [10.019, 9.264, 20.949], [1.276, 1.247, 22.712], [8.268, 10.378, 21.239], [1.17, 3.41, 16.562], [2.932, 1.39, 18.563], [8.331, 4.268, 17.153], [10.022, 1.289, 20.758], [4.77, 1.247, 22.712], [3.016, 4.017, 20.955], [6.512, 5.482, 17.035], [1.4, 4.825, 15.103], [4.77, 10.377, 21.24], [4.701, 0.058, 19.118], [1.267, 3.687, 22.773], [10.427, 10.43, 16.993], [8.404, 7.837, 18.543], [6.519, 6.54, 20.763], [3.018, 7.793, 22.344], [1.305, 5.54, 19.203], [3.018, 2.54, 22.34], [4.782, 4.039, 17.387], [10.019, 2.543, 22.34], [3.344, 5.604, 16.981], [1.384, 9.087, 16.3], [1.264, 8.94, 22.767], [1.269, 5.128, 21.247], [10.19, 6.717, 18.467], [5.015, 4.392, 15.369], [3.021, 1.294, 20.752], [1.192, 2.546, 18.524], [3.018, 6.573, 18.693], [4.765, 3.687, 22.768], [6.624, 6.839, 18.545], [4.714, 9.339, 17.341], [10.022, 4.012, 20.953], [8.262, 1.25, 22.71], [4.644, 2.529, 18.813], [1.275, 6.5, 22.716], [1.268, 10.38, 21.239], [1.522, 7.816, 18.017], [3.024, 6.543, 20.76], [3.017, 9.268, 20.958], [10.018, 6.539, 20.762], [8.271, 6.499, 22.718], [1.632, 7.53, 14.838], [6.35, 1.37, 18.636], [6.517, 1.29, 20.754], [4.77, 8.937, 22.766], [6.52, 7.791, 22.344], [2.904, 10.327, 17.14], [6.764, 2.992, 17.52], [10.019, 7.796, 22.342], [4.791, 5.295, 19.096], [5.698, 6.625, 14.62], [6.517, 2.542, 22.338], [8.271, 5.129, 21.245], [4.769, 6.497, 22.722], [1.479, 1.59, 12.828], [6.425, 8.104, 16.822], [6.22, 5.421, 15.417], [8.254, 0.46, 18.968], [0.722, 1.874, 15.348], [8.49, 5.129, 15.364], [6.195, 0.184, 17.038], [6.733, 9.149, 14.492], [3.176, 7.972, 12.665], [5.766, 8.057, 15.198], [10.17, 6.581, 13.15], [9.859, 1.311, 15.936], [0.867, 8.807, 12.158], [1.338, 0.977, 14.177], [1.275, 9.503, 10.799], [3.547, 6.168, 14.818], [3.069, 2.844, 16.918], [1.908, 8.669, 13.51], [0.013, 3.818, 12.416], [8.181, 9.486, 16.503]]}, "structure_after_r2SCAN": {"cell_angstrom": [10.5, 10.5, 28.0], "elements": "O Si O Si O O O O O O Si O Si O O O O Si O Si O O O Si O O Si O O O O Si Si Si O O Si O Si O O O O O O O Si Si Si O Si O Si Si O Si O O O O Si O Si Si O O O O O O Si O O Hf O O O O O O O Hf O O Hf O O Hf Hf Hf Hf O O O O O Hf O O O O O Hf O Hf Hf Hf O Hf O Hf Hf O O O Hf O Hf Hf O O O O Hf O O O O O O Hf O O Hf O O Hf O O Hf Hf O O O Be O O O O O O Be O Be O Be Be Ce O Be O Ce", "tags": "100011000101101101011011100110011111000111001110001001111000010000000100112112122211122211122211212112212121122112112112212212222112221121122211111111111111111111", "positions_angstrom": [[1.171, 2.909, 10.328], [8.499, 0.38, 6.451], [6.005, 5.307, 8.043], [9.253, 5.872, 6.986], [6.326, 2.416, 11.997], [6.806, 3.982, 10.092], [2.183, 1.842, 8.231], [8.112, 10.235, 7.894], [0.698, 2.908, 6.311], [6.392, 8.96, 9.284], [9.8, 2.844, 7.158], [9.496, 5.068, 10.326], [0.973, 1.67, 9.32], [5.594, 0.103, 7.424], [2.829, 3.72, 12.084], [7.87, 0.335, 12.161], [1.512, 9.627, 7.9], [6.405, 7.92, 10.492], [10.091, 1.973, 8.495], [9.034, 6.549, 9.852], [4.284, 4.036, 9.712], [7.318, 10.379, 5.439], [6.787, 1.0, 9.789], [3.753, 4.61, 11.132], [6.595, 8.618, 11.918], [7.854, 5.862, 6.153], [1.434, 7.113, 6.136], [9.112, 8.706, 12.889], [2.638, 8.482, 9.952], [1.994, 0.681, 5.871], [9.397, 4.352, 7.524], [10.308, 7.927, 12.148], [7.655, 9.405, 12.851], [1.398, 2.934, 11.929], [7.91, 4.526, 12.351], [4.95, 7.256, 10.403], [5.011, 2.874, 6.236], [5.503, 6.865, 5.935], [4.252, 7.87, 5.943], [7.507, 6.772, 10.323], [4.764, 8.284, 15.495], [0.974, 0.295, 10.112], [9.069, 6.907, 8.249], [4.816, 9.271, 5.227], [9.974, 7.658, 10.579], [2.894, 5.986, 10.959], [6.51, 4.003, 11.722], [2.5, 8.381, 8.292], [2.096, 2.129, 6.627], [8.59, 2.023, 6.428], [3.504, 7.48, 11.049], [5.71, 4.23, 5.655], [5.738, 3.947, 8.919], [9.241, 3.973, 11.52], [8.776, 2.48, 10.999], [7.457, 1.529, 11.19], [10.229, 2.66, 16.812], [1.685, 7.072, 7.756], [0.053, 6.23, 6.018], [9.991, 10.393, 6.145], [1.025, 9.971, 6.37], [5.145, 4.854, 12.045], [6.66, 10.376, 8.606], [6.28, 5.552, 6.442], [3.852, 8.416, 7.41], [5.303, 1.534, 5.354], [3.381, 3.003, 6.202], [5.571, 2.79, 7.78], [1.128, 8.597, 5.542], [9.333, 0.684, 15.054], [5.718, 0.02, 5.801], [2.946, 6.941, 5.451], [2.226, 10.056, 14.266], [11.025, 6.259, 14.87], [7.215, 9.412, 20.649], [9.042, 5.422, 18.69], [10.948, 5.269, 16.824], [7.213, 4.166, 20.65], [10.61, 7.875, 16.169], [8.966, 3.84, 22.461], [8.965, 9.091, 22.462], [5.463, 5.28, 20.944], [5.343, 7.978, 18.424], [1.998, 0.248, 18.904], [10.888, 1.309, 18.372], [10.714, 9.414, 20.645], [1.972, 1.397, 22.408], [8.964, 10.528, 20.935], [1.868, 3.545, 16.273], [3.62, 1.536, 18.25], [8.982, 4.394, 16.892], [10.717, 1.439, 20.454], [5.466, 1.397, 22.408], [3.711, 4.167, 20.651], [7.167, 5.607, 16.832], [2.063, 4.94, 14.814], [5.465, 10.527, 20.936], [5.386, 0.191, 18.815], [1.962, 3.837, 22.469], [11.061, 10.573, 16.721], [9.057, 7.957, 18.324], [7.214, 6.69, 20.459], [3.714, 7.943, 22.04], [1.979, 5.65, 18.887], [3.713, 2.69, 22.036], [5.498, 4.163, 17.094], [10.714, 2.693, 22.036], [4.023, 5.677, 16.676], [2.004, 9.217, 16.107], [1.96, 9.09, 22.463], [1.964, 5.278, 20.943], [10.82, 6.846, 18.201], [5.804, 4.532, 15.068], [3.716, 1.444, 20.448], [1.888, 2.691, 18.223], [3.687, 6.674, 18.388], [5.46, 3.838, 22.464], [7.275, 6.982, 18.29], [5.378, 9.468, 17.074], [10.717, 4.162, 20.65], [8.957, 1.4, 22.406], [5.337, 2.661, 18.511], [1.97, 6.65, 22.412], [1.963, 10.53, 20.935], [2.194, 7.93, 17.754], [3.719, 6.693, 20.456], [3.712, 9.418, 20.654], [10.714, 6.689, 20.459], [8.966, 6.649, 22.414], [2.136, 7.624, 14.656], [7.039, 1.489, 18.341], [7.212, 1.44, 20.45], [5.465, 9.087, 22.462], [7.215, 7.941, 22.04], [3.581, 10.443, 16.846], [7.452, 3.1, 17.227], [10.714, 7.946, 22.038], [5.458, 5.421, 18.807], [6.474, 6.758, 14.36], [7.212, 2.692, 22.034], [8.966, 5.279, 20.941], [5.464, 6.647, 22.418], [1.589, 1.507, 12.57], [7.086, 8.222, 16.587], [7.17, 5.553, 15.1], [8.94, 0.606, 18.666], [1.419, 1.991, 15.111], [8.932, 5.302, 15.125], [6.874, 0.301, 16.76], [7.139, 9.372, 14.367], [3.544, 8.069, 12.521], [6.39, 8.137, 15.038], [10.576, 6.598, 12.981], [10.535, 1.439, 15.685], [1.149, 8.864, 12.12], [1.84, 1.015, 13.944], [1.461, 9.611, 10.795], [4.352, 6.219, 14.55], [3.772, 2.966, 16.602], [2.331, 8.703, 13.384], [0.068, 3.776, 12.442], [8.824, 9.63, 16.186]]}, "run_times": ["melt and quench of 2 cells with the learned potential PET-MAD, 64 runs (162 atoms): 1,854 to 4,591 s each on 4 vCPUs (AMD EPYC, Intel Xeon).", "r²SCAN relaxation, 128 runs (162 atoms): 320 to 6,192 s each on 16 vCPUs (AMD EPYC, Intel Xeon).", "HSE06 single point, 4 runs (162 atoms): 455 to 1,738 s each on 16 vCPUs (AMD EPYC, Intel Xeon)."]}